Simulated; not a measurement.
{"material": "amorphous Ti₀.₆Ge₀.₄O₂ on GaN", "family": "amorphous insulators on GaN and silicon carbide", "design": {"channel": "GaN", "host": "Ti", "guest": "Ge", "share": 0.4, "nitrogen": 0}, "what": "band alignment of amorphous Ti₀.₆Ge₀.₄O₂ on GaN(0001)", "method": "The line-up is the mean of 10 stacks in r²SCAN, and the insulator's edges are the median of 6 vibrating cells in dielectric-dependent PBE0. All were quenched with the learned potential PET-MAD. The channel's edges are HSE06's, with spin–orbit coupling. The code is our DFT code, but for the channel's lattice and spin–orbit shift and the permittivity, which are VASP's. The interfaces are abrupt, with no interlayer. A stack has a gap if r²SCAN gives it over 0.3 eV at its one k-point. The others are averaged in, and the barriers are unsound if they are the majority. The optical permittivity is from r²SCAN in VASP.", "check_against_measurements": {"summary": "Barriers for holes were compared with 18 photoemission values from three groups, mostly of simple oxides on GaN. A change of insulator within one group's values was 0.63 eV off, against 1.03 eV for predicting no change, but among the metal oxides alone it was hardly better than predicting no change. Barriers for electrons failed the same check (1.6 eV off, no better than no change), and oxynitrides, the interface's own dipole and the other properties are unchecked.", "properties": {"barrier for holes": {"bar": "missed, with an error in a change of 0.63 eV, where 0.5 was allowed and predicting no change gives 1.03", "least_change_taken_as_resolved": "0.65 eV"}}, "failed": {"barrier for electrons": "an error in a change of 1.63 eV, against a bar of 0.50 and 1.60 for predicting no change"}}, "known_limit": "Against 12 measured cases on GaN and SiC, ten of this method's conduction edges were within about 0.8 eV, as often high as low. MgO's was about 3 eV too low, and that of an oxide of Al and Ti 1.5 eV too high. So a change in the barrier for electrons between insulators was no better than predicting none.", "caveats": ["By our own rule, a cell is partly crystallised if its cations' strongest Bragg peak is over half a perfect crystal's. Glassy ones have 0.15 to 0.4 of it, and some lie between.", "The hybrid's gaps of these glasses can miss those of real films by about 2 eV either way. Silica's is 9.9 eV against a measured 8.9 (Afanas'ev and Stesmans, 2000), and MgO's barriers on GaN are 2.3 eV for holes and 0.1 for electrons, against a measured 1.2 and 2.8 (Supardan and colleagues, 2019)."], "against_photoemission": "This very pair wasn't compared. In the check's TiO₂ on GaN, the insulator's conduction edge over the channel's valence edge is 0.53 eV above one group's measured value, and the barrier for holes is 0.34 eV above one group's measured value. This design may miss by another amount.", "percent_of_stacks_with_a_gap": 100.0, "channel_gap_ev": 3.154, "values": {"electron_barrier_ev": 1.149, "hole_barrier_ev": 1.621, "insulator_gap_ev": 5.924, "density_g_cm3": 3.232, "optical_permittivity": 3.393}, "standard_errors_of_sampling": {"electron_barrier_ev": 0.11, "hole_barrier_ev": 0.1, "insulator_gap_ev": 0.116, "density_g_cm3": 0.046, "optical_permittivity": 0.056}, "partly_crystallised_but_counted_with_the_rest": {"stacks": "0 of 10", "cells_of_the_glass": "0 of 6"}, "definitions": "The barrier for holes is the channel's valence edge less the insulator's, and that for electrons is the insulator's conduction edge less the channel's. By our own rule, the glass's valence edge passes over one filled level for every 20 anions, which in oxides usually puts it 0.2 to 0.7 eV under the highest, and with nitrogen can put it further. Its conduction edge passes over up to as many empty levels that are spread over fewer than ten atoms.", "run_times": ["r²SCAN and HSE06 on the channel's crystal in our DFT code (4 atoms): 11 s on 16 vCPUs (Intel Xeon).", "melt, quench and vibrations of the glass with PET-MAD, 6 runs (105 atoms): 1,888 to 2,292 s each on 4 vCPUs (AMD EPYC).", "r²SCAN relaxation of the glass in our DFT code, 6 runs (105 atoms): 163 to 594 s each on 16 vCPUs (AMD EPYC, Intel Xeon).", "levels of the glass in our DFT code, once with HSE06 and twice with dielectric-dependent PBE0, 6 runs (105 atoms): 386 to 1,176 s each on 16 vCPUs (AMD EPYC, Intel Xeon).", "melt and quench of the insulator on the channel with PET-MAD, 10 runs (291 atoms): 1,417 to 1,939 s each on 16 vCPUs (AMD EPYC).", "r²SCAN relaxation of the stack in our DFT code, 10 runs (381 atoms): 364 to 1,526 s each on 16 vCPUs (AMD EPYC, Intel Xeon)."]}